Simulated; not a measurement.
{"formula": "Rh2CoGa", "space_group": "Fm-3m", "property": "relaxed structure and formation energy", "method": {"name": "r²SCAN", "program": "dft", "known_error": "On magnetic metals in our tests, it missed measured formation enthalpies by 0.08 eV per atom and volumes by 2% on average. Its competing phases and elements may have used any of our builds. Put on one zero, their energies agreed within 0.13 meV per atom in nine of ten, but about one magnetic run in fifty ended in another state."}, "notes": ["A learned potential took the relaxation's first steps, and DFT finished it. No distortion of lower symmetry was looked for, except any that an order of spins or orbitals brings, so the crystal may be unstable against one.", "The hull is built from a list of measured and predicted phases of these elements, in the same method. Most of those were relaxed by a learned potential and then loosely by DFT, which in a few left the potential's cell as it was.", "In our tests the cohesive energies of 22 transition metals missed by 0.4 eV per atom on average, and a compound carries its elements' errors in proportion.", "The states at the Fermi level are averaged over about 0.1 eV.", "The formation energy is relative to fcc Rh, ferromagnetic fcc Co (lower in r²SCAN than its usual form) and α-Ga.", "Our list of phases has no other structure of this formula, so none was compared.", "r²SCAN puts the magnetic metals Cr, Fe and Co too low in energy beside many of their compounds, so one that has been made can seem unstable, most of all where that element is among its competing phases. In our tests, the formation energies of CoSb, Co₂P, Zr₂Co, HfCo₂, FeGe, FeSi and Cr₃Si lay about 0.1 to 0.2 eV per atom above measured ones, but those of Pt's alloys with Cr or Fe (CrPt₃, FePt, FePt₃ and Fe₃Pt) lay about as far below.", "r²SCAN can give a metal moments that are too large, or that the real one lacks, and can choose the wrong order."], "caution": "Some of these results are doubtful; see the notes after them.", "structure": {"cell": {"a": 5.956}, "sites": [["Rh", "8c", 0.25, 0.25, 0.25], ["Co", "4a", 0, 0, 0], ["Ga", "4b", 0.5, 0.5, 0.5]], "relaxed_in": "r²SCAN", "before_relaxation": {"source": "a calculated one from the Alexandria database", "space_group": "Fm-3m", "cell": {"a": 5.995}, "sites": [["Rh", "8c", 0.25, 0.25, 0.25], ["Co", "4a", 0, 0, 0], ["Ga", "4b", 0.5, 0.5, 0.5]]}}, "values": {"formation_energy_eV_per_atom": -0.386, "energy_above_hull_meV_per_atom": 8, "cohesive_energy_eV_per_atom": 5.0, "band_gap_eV": 0.0, "states_at_fermi_level_per_eV_per_atom": 0.42, "unenhanced_sommerfeld_coefficient_mJ_per_K2_per_mol_of_atoms": 0.99, "density_g_per_cm3": 10.52, "volume_Å3_per_atom": 13.2, "magnetic_order": "ferromagnetic", "kind_of_order_is_decided_in_this_method": true, "net_moment_μB_per_formula_unit": 3.12, "dimensions_of_bonding": 3, "is_polar": false, "nearest_neighbours_Å": {"Rh–Co": 2.58, "Rh–Ga": 2.58}, "neighbours": {"Rh": "4 Ga at 2.58 Å, 4 Co at 2.58 Å and 6 Rh at 2.98 Å", "Co": "8 Rh at 2.58 Å and 6 Ga at 2.98 Å", "Ga": "8 Rh at 2.58 Å and 6 Co at 2.98 Å"}, "lowest_mixture_of_other_formulas": [{"formula": "CoRh6Ga5", "space_group": "Immm", "share_of_atoms": 0.6, "formation_energy_eV_per_atom": -0.639, "structure_is_from": "Alexandria"}, {"formula": "Co7Rh6", "space_group": "R-3m", "share_of_atoms": 0.371, "formation_energy_eV_per_atom": -0.029, "structure_is_from": "our own calculations"}, {"formula": "Rh", "share_of_atoms": 0.029}], "energy_above_that_mixture_meV_per_atom": 8}, "notes_on_the_results": {"notes": ["The relaxed crystal is itself among the listed phases, one built by analogy with a form of Rh₂NiGa.", "In its magnetic order, a distortion strains the crystal by up to 1.1%, which is averaged out in the structure that is given.", "The search for the ground state has two passes, and its times and messages cover both. That descent is used where it ends clearly lower. The competing phases had no such descent, so a magnetic one may have a lower state too, which would raise the crystal against it.", "The filling of the orbitals can lower the symmetry, and so split sites and k-points that would be equivalent. The space group, polarity and names of k-points here are those of the structure with any slight distortion averaged out. To within 0.01 Å, the relaxed atoms themselves have the space group I4/mmm."]}, "run_times": {"relaxation_and_ground_state": ["The learned potential PET-OMat, first guess at the structure, which DFT may not use (4 atoms): 7 s on 4 vCPUs (Intel Xeon).", "r²SCAN single point, 9 runs (4 atoms, spin-polarised): from 7 s (6×6×6 k-mesh) to 40 s (768 k-points, light settings) on 4 vCPUs, summing to 2.1 min.", "r²SCAN single point (8 atoms, 810 k-points, spin-polarised): 2.1 min on 16 vCPUs (Intel Xeon).", "r²SCAN relaxation, 4 runs (4 atoms, spin-polarised): from 28 s (9×9×9 k-mesh, 4 steps) to 6.7 min (16×16×16 k-mesh, 7 steps) on 4 vCPUs, summing to 9.8 min.", "r²SCAN relaxation, 2 runs (spin-polarised): 27 s (4 atoms, 16×16×16 k-mesh, 3 steps) and 5.9 min (8 atoms, 810 k-points, 4 steps) on 16 vCPUs.", "r²SCAN single point, 5 runs: from 6 s (4 atoms, 9×9×9 k-mesh, light settings) to 40 s (16 atoms, 216 k-points, spin-polarised, light settings) on 4 vCPUs (Intel Xeon), summing to 1.7 min.", "r²SCAN single point, 2 runs (16 atoms, spin-polarised): 10 s (256 k-points, light settings) and 17 s (432 k-points) on 16 vCPUs (AMD EPYC).", "r²SCAN relaxation, 2 runs (spin-polarised): 10 s (8 atoms, 392 k-points, 5 steps) and 13 s (16 atoms, 196 k-points, 4 steps) on 16 vCPUs (AMD EPYC).", "r²SCAN search for the lowest filling of the orbitals, 6 runs (spin-polarised): from 10 s (4 atoms, 6×6×6 k-mesh) to 69 s (8 atoms, 810 k-points) on 4 vCPUs (Intel Xeon), summing to 2.3 min.", "r²SCAN relaxation, 7 runs (spin-polarised): from 24 s (4 atoms, 9×9×9 k-mesh, 2 steps) to 4.5 min (16 atoms, 196 k-points, 6 steps) on 4 vCPUs (Intel Xeon), summing to 10 min.", "r²SCAN relaxation (16 atoms, 432 k-points, spin-polarised, 4 steps): 2.0 min on 16 vCPUs (Intel Xeon).", "r²SCAN single point, 10 runs: from 6 s (4 atoms, 600 k-points, light settings) to 1.9 min (16 atoms, 192 k-points, spin-polarised, light settings) on 4 vCPUs (Intel Xeon), summing to 5.8 min.", "r²SCAN single point with band energies (4 atoms, 16×16×16 k-mesh, bands at 349 k-points, spin-polarised): 95 s on 4 vCPUs (Intel Xeon).", "r²SCAN search for the lowest filling of the orbitals with band energies (4 atoms, 16×16×16 k-mesh, bands at 349 k-points, spin-polarised): 90 s on 4 vCPUs (Intel Xeon).", "Together these used 5.3 vCPU-hours."]}}